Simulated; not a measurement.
{"formula": "Ca4ZrNb3N8", "space_group": "R-3m", "property": "Bader charges", "method": {"name": "r²SCAN, with Bader's analysis of the density", "program": "our DFT code", "known_error": "In our tests on over 100 crystals, our DFT code's and VASP's mean charges of an element differed by 0.01 e in the median, and by about 0.3 e at most, in perchlorates, where our DFT code's match a calculation with all the electrons."}, "notes": ["A Bader charge is not an oxidation state: in a salt it's usually smaller, and in an alloy it also counts how the atoms share the space.", "Our own script averages the atoms' charges, and gives any maximum of the density on a bond between two like atoms of a non-metal or metalloid to those atoms.", "Electrons between the atoms, as in an electride, count as an atom's unless the density has a maximum there."], "values": {"mean_charges_e": {"Ca": 1.39, "Zr": 2.24, "Nb": 2.18, "N": -1.79}, "mean_basin_volumes_Å3": {"Ca": 11.3, "Zr": 10.8, "Nb": 10.9, "N": 13.6}}, "structure": {"cell": {"a": 6.413, "c": 16.663}, "sites": [["Ca", "3a", 0, 0, 0], ["Ca", "9e", 0.5, 0, 0], ["Zr", "3b", 0, 0, 0.5], ["Nb", "9d", 0.5, 0, 0.5], ["N", "6c", 0, 0, 0.2382], ["N", "18h", 0.1633, 0.8367, 0.0953]], "relaxed_in": "r²SCAN", "starting_structure": "a calculated one from the Alexandria database"}, "ground_state": {"method": "r²SCAN", "program": "our DFT code", "energy_above_hull_meV_per_atom": 22, "magnetic_order": "none"}, "run_times": {"this_property": ["Our DFT code, r²SCAN single point with Bader charges (16 atoms, 11×11×11 k-mesh): 21 s on 16 vCPUs (AMD EPYC)."]}}